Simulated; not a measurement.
{"formula": "YCrO3", "space_group": "C2/c", "property": "Bader charges", "method": {"name": "r²SCAN+U (U = 1 eV on Cr), with Bader's analysis of the density", "program": "our DFT code", "known_error": "In our tests on over 100 crystals, our DFT code's and VASP's mean charges of an element differed by 0.01 e in the median, and by about 0.3 e at most, in perchlorates, where our DFT code's match a calculation with all the electrons."}, "notes": ["A Bader charge is not an oxidation state: in a salt it's usually smaller, and in an alloy it also counts how the atoms share the space.", "Our own script averages the atoms' charges, and gives any maximum of the density on a bond between two like atoms of a non-metal or metalloid to those atoms.", "The remaining notes are on the crystal's structure and ground state.", "In our tests on oxides, the gap in r²SCAN with a U missed measured ones by 0.5 eV on average, and was about as often too wide as too narrow.", "r²SCAN+U can choose the wrong magnetic order, or give one to a crystal that really has none."], "caution": "The crystal's structure or ground state is in some doubt; see the notes after the results.", "structure": {"cell": {"a": 9.385, "b": 5.37, "c": 9.312, "beta": 109.89}, "sites": [["Y", "8f", 0.1368, 0.2159, 0.6352], ["Cr", "4c", 0.25, 0.25, 0], ["Cr", "4e", 0, 0.2643, 0.25], ["O", "8f", 0.071, 0.2368, 0.0706], ["O", "8f", 0.1511, 0.479, 0.8342], ["O", "8f", 0.1618, 0.0219, 0.3543]], "relaxed_in": "r²SCAN+U (U = 1 eV on Cr)", "starting_structure": "a calculated one from the Alexandria database"}, "values": {"mean_charges_e": {"Y": 2.23, "Cr": 1.86, "O": -1.36}, "mean_basin_volumes_Å3": {"Y": 12.4, "Cr": 7.4, "O": 11.8}}, "ground_state": {"method": "r²SCAN+U", "program": "our DFT code", "energy_above_hull_meV_per_atom": 53, "magnetic_order": "ferrimagnetic"}, "notes_on_the_results": {"notes": ["The remaining notes are on the crystal's structure and ground state.", "The crystal lies 53 meV per atom above another structure of this formula, one from the Materials Project in space group Pnma.", "Its opposed Cr moments are equal, as in an antiferromagnet, and it counts as ferrimagnetic only because no symmetry relates their sites."]}, "run_times": {"this_property": ["Our DFT code, r²SCAN+U single point with Bader charges (20 atoms, 192 k-points, spin-polarised): 33 s on 16 vCPUs (AMD EPYC)."]}}